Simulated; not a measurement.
{"formula": "Ba(O2)2", "space_group": "C2", "property": "electric field gradients and quadrupole couplings", "method": {"name": "r²SCAN", "program": "dft", "known_error": "In our tests on 74 crystals, none a known magnet or with a U, 83 quadrupole couplings lay typically 10% from the measured ones, but small ones can be far off, and in four salts with nearly degenerate d orbitals Fe's Mössbauer splittings were mostly 1.6 to 3 times too large."}, "notes": ["The gradients are for atoms at rest. Vzz is the tensor's principal value of largest size. A coupling is the size of eQVzz/h, for the isotope's tabulated quadrupole moment Q (Stone, IAEA, INDC(NDS)-0833, 2021). A site's number counts its element's sites in the structure's order.", "The gradients are those of the magnetic state, whose order, uneven filling of the orbitals or slight distortion can give a site a gradient or an asymmetry that the structure's symmetry forbids. Where it makes a site's atoms differ, the largest is given. An NQR line leaves out the hyperfine field of that order, which would split it.", "The remaining notes are on the crystal's structure and ground state.", "Where the moments lie on non-metals, the gap in r²SCAN can be far narrower than a hybrid functional's.", "r²SCAN can choose the wrong magnetic order, or give one to a crystal that really has none."], "caution": "Some of these results are doubtful; see the notes after them.", "structure": {"cell": {"a": 8.294, "b": 4.441, "c": 4.421, "beta": 108.78}, "sites": [["Ba", "2a", 0, 0, 0], ["O", "4c", 0.1447, 0.4906, 0.7877], ["O", "4c", 0.1879, 0.2605, 0.6395]], "relaxed_in": "r²SCAN", "starting_structure": "a calculated one from the Alexandria database"}, "values": {"sites": {"Ba": {"Vzz_1e21_V_per_m2": -10.1, "asymmetry": 0.46, "isotope": "137Ba", "quadrupole_coupling_size_MHz": 57.5, "highest_NQR_line_MHz": 29.8}, "O1": {"Vzz_1e21_V_per_m2": -23.4, "asymmetry": 0.9, "Vzz_axis": "at 90° to its shortest bond (to O)", "isotope": "17O", "quadrupole_coupling_size_MHz": 14.5, "highest_NQR_line_MHz": 3.89}, "O2": {"Vzz_1e21_V_per_m2": -23.7, "asymmetry": 0.91, "Vzz_axis": "at 90° to its shortest bond (to O)", "isotope": "17O", "quadrupole_coupling_size_MHz": 14.7, "highest_NQR_line_MHz": 3.95}}}, "ground_state": {"method": "r²SCAN", "program": "dft", "energy_above_hull_meV_per_atom": 86, "magnetic_order": "antiferromagnetic"}, "notes_on_the_results": {"notes": ["By Löwdin's projections, O1's p orbital along the axis of Vzz holds 1.87 electrons, and the two across it 1.29 each on average; O2's p orbital along the axis of Vzz holds 1.87 electrons, and the two across it 1.28 each on average. These counts move charge from anions to cations, so they compare only between sites with like neighbours, and to about 0.03 electron. In our tests such counts followed large changes of a gradient, but not always those of about 10%.", "Where the asymmetry is near 1, Vzz's sign and axis say little."]}, "run_times": {"this_property": ["r²SCAN single point with electric field gradients (10 atoms, 576 k-points, spin-polarised): 21 s on 16 vCPUs (AMD EPYC).", "r²SCAN single point (10 atoms, 576 k-points, spin-polarised): 28 s on 16 vCPUs (AMD EPYC).", "Together these used 13 vCPU-minutes."]}}